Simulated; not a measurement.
{"series": "exchange with a surface group, as the reaction changes (crystal: Si₀.₅Ge₀.₅; face: (001)-2×1; cover of the other sites: Cl; strain: that of growth on Si; at a surface Si atom)", "what_changes": "the reaction", "about": "These values are gathered from the members' own records, and the series may have further members that aren't given here. A pair of members is compared in the methods that have both. The methods disagree on it if two put it in opposite orders, each by more than any stated margin, and it's otherwise too close to tell if one is within that margin. Signs are counted likewise. A percentage is null where the mean size is within the margin. Agreement between methods doesn't show that they're right.", "quantities": [{"quantity": "the barrier from the lowest earlier minimum on the surface to the saddle, in eV", "methods_and_checks": ["Plane-wave PAW DFT on slabs in the DFT code, with no zero-point terms. A learned potential proposed the structures, r²SCAN+rVV10 converged them, and any other method is a single point on those. This sort of step hasn't been checked against measurements. Where 17 of our saddles' energies from the gas were set against experiments, mostly for small molecules on silicon and metals, r²SCAN+rVV10 was off by 0.38 eV on average (70% of their mean size), and too low in 16. On the same structures the error was 0.30 eV (55%) in rev-vdW-DF2, 0.28 eV (51%) in RPBE. RPBE has no dispersion term, so can put a state that dispersion binds, as it does a large adsorbed molecule, far too high. The methods' agreement is therefore also counted without it. A value “on a cluster” is a hybrid's on the slab, corrected to the named method on a cluster that is cut from it, and so isn't independent of that hybrid's."], "members": [{"member": "GeH₄(g) + Cl* → H* + GeH₃Cl(g)", "r²SCAN+rVV10": 1.53, "CCSD(T) on a cluster": 1.68, "HSE06-D3(BJ)": 1.48, "rev-vdW-DF2": 1.4, "RPBE": 1.97, "ωB97M-V": 1.58}, {"member": "H₂(g) + Cl* → H* + HCl(g)", "r²SCAN+rVV10": 1.95, "CCSD(T) on a cluster": 2.15, "HSE06-D3(BJ)": 1.96, "rev-vdW-DF2": 1.9, "RPBE": 2.28, "ωB97M-V": 2.07}, {"member": "SiH₄(g) + Cl* → H* + SiH₃Cl(g)", "r²SCAN+rVV10": 1.5, "CCSD(T) on a cluster": 1.66, "HSE06-D3(BJ)": 1.47, "rev-vdW-DF2": 1.42, "RPBE": 1.99, "ωB97M-V": 1.58}], "agreement": {"margin": 0.03, "all methods but CCSD(T) on a cluster and RPBE": {"on_each_member's_sign": {"agree": 3, "disagree": 0}, "on_each_pair's_order": {"agree": 2, "disagree": 0, "too_close_to_tell": 1}}, "all methods": {"on_each_member's_sign": {"agree": 3, "disagree": 0}, "on_each_pair's_order": {"agree": 2, "disagree": 0, "too_close_to_tell": 1}}, "HSE06-D3(BJ) against r²SCAN+rVV10": {"on_each_member's_sign": {"agree": 3, "disagree": 0}, "on_each_pair's_order": {"agree": 2, "disagree": 0, "too_close_to_tell": 1}, "mean_difference": -0.0233, "mean_absolute_difference_as_percent_of_the_mean_size": 1.8, "mean_absolute_difference_in_changes_between_members_as_percent_of_their_mean_size": 13.3}, "rev-vdW-DF2 against r²SCAN+rVV10": {"on_each_member's_sign": {"agree": 3, "disagree": 0}, "on_each_pair's_order": {"agree": 2, "disagree": 0, "too_close_to_tell": 1}, "mean_difference": -0.0867, "mean_absolute_difference_as_percent_of_the_mean_size": 5.2, "mean_absolute_difference_in_changes_between_members_as_percent_of_their_mean_size": 17.8}, "ωB97M-V against r²SCAN+rVV10": {"on_each_member's_sign": {"agree": 3, "disagree": 0}, "on_each_pair's_order": {"agree": 2, "disagree": 0, "too_close_to_tell": 1}, "mean_difference": 0.0833, "mean_absolute_difference_as_percent_of_the_mean_size": 5.0, "mean_absolute_difference_in_changes_between_members_as_percent_of_their_mean_size": 15.6}, "CCSD(T) on a cluster against r²SCAN+rVV10": {"on_each_member's_sign": {"agree": 3, "disagree": 0}, "on_each_pair's_order": {"agree": 2, "disagree": 0, "too_close_to_tell": 1}, "mean_difference": 0.17, "mean_absolute_difference_as_percent_of_the_mean_size": 10.2, "mean_absolute_difference_in_changes_between_members_as_percent_of_their_mean_size": 11.1}, "RPBE against r²SCAN+rVV10": {"on_each_member's_sign": {"agree": 3, "disagree": 0}, "on_each_pair's_order": {"agree": 2, "disagree": 0, "too_close_to_tell": 1}, "mean_difference": 0.42, "mean_absolute_difference_as_percent_of_the_mean_size": 25.3, "mean_absolute_difference_in_changes_between_members_as_percent_of_their_mean_size": 35.6}}}, {"quantity": "the largest rise on the whole way from the reactants to the products, any desorption included, in eV", "methods_and_checks": ["Plane-wave PAW DFT on slabs in the DFT code, with no zero-point terms. A learned potential proposed the structures, r²SCAN+rVV10 converged them, and any other method is a single point on those. This sort of step hasn't been checked against measurements. Where 17 of our saddles' energies from the gas were set against experiments, mostly for small molecules on silicon and metals, r²SCAN+rVV10 was off by 0.38 eV on average (70% of their mean size), and too low in 16. On the same structures the error was 0.30 eV (55%) in rev-vdW-DF2, 0.28 eV (51%) in RPBE. RPBE has no dispersion term, so can put a state that dispersion binds, as it does a large adsorbed molecule, far too high. The methods' agreement is therefore also counted without it. A value “on a cluster” is a hybrid's on the slab, corrected to the named method on a cluster that is cut from it, and so isn't independent of that hybrid's."], "members": [{"member": "GeH₄(g) + Cl* → H* + GeH₃Cl(g)", "r²SCAN+rVV10": 1.53, "CCSD(T) on a cluster": 1.68, "HSE06-D3(BJ)": 1.48, "rev-vdW-DF2": 1.4, "RPBE": 2.09, "ωB97M-V": 1.58}, {"member": "H₂(g) + Cl* → H* + HCl(g)", "r²SCAN+rVV10": 1.95, "CCSD(T) on a cluster": 2.15, "HSE06-D3(BJ)": 1.96, "rev-vdW-DF2": 1.9, "RPBE": 2.28, "ωB97M-V": 2.07}, {"member": "SiH₄(g) + Cl* → H* + SiH₃Cl(g)", "r²SCAN+rVV10": 1.5, "CCSD(T) on a cluster": 1.66, "HSE06-D3(BJ)": 1.47, "rev-vdW-DF2": 1.42, "RPBE": 2.06, "ωB97M-V": 1.58}], "agreement": {"margin": 0.03, "all methods but CCSD(T) on a cluster and RPBE": {"on_each_member's_sign": {"agree": 3, "disagree": 0}, "on_each_pair's_order": {"agree": 2, "disagree": 0, "too_close_to_tell": 1}}, "all methods": {"on_each_member's_sign": {"agree": 3, "disagree": 0}, "on_each_pair's_order": {"agree": 2, "disagree": 0, "too_close_to_tell": 1}}, "HSE06-D3(BJ) against r²SCAN+rVV10": {"on_each_member's_sign": {"agree": 3, "disagree": 0}, "on_each_pair's_order": {"agree": 2, "disagree": 0, "too_close_to_tell": 1}, "mean_difference": -0.0233, "mean_absolute_difference_as_percent_of_the_mean_size": 1.8, "mean_absolute_difference_in_changes_between_members_as_percent_of_their_mean_size": 13.3}, "rev-vdW-DF2 against r²SCAN+rVV10": {"on_each_member's_sign": {"agree": 3, "disagree": 0}, "on_each_pair's_order": {"agree": 2, "disagree": 0, "too_close_to_tell": 1}, "mean_difference": -0.0867, "mean_absolute_difference_as_percent_of_the_mean_size": 5.2, "mean_absolute_difference_in_changes_between_members_as_percent_of_their_mean_size": 17.8}, "ωB97M-V against r²SCAN+rVV10": {"on_each_member's_sign": {"agree": 3, "disagree": 0}, "on_each_pair's_order": {"agree": 2, "disagree": 0, "too_close_to_tell": 1}, "mean_difference": 0.0833, "mean_absolute_difference_as_percent_of_the_mean_size": 5.0, "mean_absolute_difference_in_changes_between_members_as_percent_of_their_mean_size": 15.6}, "CCSD(T) on a cluster against r²SCAN+rVV10": {"on_each_member's_sign": {"agree": 3, "disagree": 0}, "on_each_pair's_order": {"agree": 2, "disagree": 0, "too_close_to_tell": 1}, "mean_difference": 0.17, "mean_absolute_difference_as_percent_of_the_mean_size": 10.2, "mean_absolute_difference_in_changes_between_members_as_percent_of_their_mean_size": 11.1}, "RPBE against r²SCAN+rVV10": {"on_each_member's_sign": {"agree": 3, "disagree": 0}, "on_each_pair's_order": {"agree": 2, "disagree": 0, "too_close_to_tell": 1}, "mean_difference": 0.483, "mean_absolute_difference_as_percent_of_the_mean_size": 29.1, "mean_absolute_difference_in_changes_between_members_as_percent_of_their_mean_size": 51.1}}}, {"quantity": "the saddle's energy from the gas, in eV", "methods_and_checks": ["Plane-wave PAW DFT on slabs in the DFT code, with no zero-point terms. A learned potential proposed the structures, r²SCAN+rVV10 converged them, and any other method is a single point on those. This sort of step hasn't been checked against measurements. Where 17 of our saddles' energies from the gas were set against experiments, mostly for small molecules on silicon and metals, r²SCAN+rVV10 was off by 0.38 eV on average (70% of their mean size), and too low in 16. On the same structures the error was 0.30 eV (55%) in rev-vdW-DF2, 0.28 eV (51%) in RPBE. RPBE has no dispersion term, so can put a state that dispersion binds, as it does a large adsorbed molecule, far too high. The methods' agreement is therefore also counted without it. A value “on a cluster” is a hybrid's on the slab, corrected to the named method on a cluster that is cut from it, and so isn't independent of that hybrid's."], "members": [{"member": "GeH₄(g) + Cl* → H* + GeH₃Cl(g)", "r²SCAN+rVV10": 1.41, "CCSD(T) on a cluster": 1.54, "HSE06-D3(BJ)": 1.31, "rev-vdW-DF2": 1.29, "RPBE": 2.09, "ωB97M-V": 1.44}, {"member": "H₂(g) + Cl* → H* + HCl(g)", "r²SCAN+rVV10": 1.92, "CCSD(T) on a cluster": 2.11, "HSE06-D3(BJ)": 1.9, "rev-vdW-DF2": 1.86, "RPBE": 2.29, "ωB97M-V": 2.02}, {"member": "SiH₄(g) + Cl* → H* + SiH₃Cl(g)", "r²SCAN+rVV10": 1.37, "CCSD(T) on a cluster": 1.51, "HSE06-D3(BJ)": 1.29, "rev-vdW-DF2": 1.3, "RPBE": 2.06, "ωB97M-V": 1.43}], "agreement": {"margin": 0.03, "all methods but CCSD(T) on a cluster and RPBE": {"on_each_member's_sign": {"agree": 3, "disagree": 0}, "on_each_pair's_order": {"agree": 2, "disagree": 0, "too_close_to_tell": 1}}, "all methods": {"on_each_member's_sign": {"agree": 3, "disagree": 0}, "on_each_pair's_order": {"agree": 2, "disagree": 0, "too_close_to_tell": 1}}, "HSE06-D3(BJ) against r²SCAN+rVV10": {"on_each_member's_sign": {"agree": 3, "disagree": 0}, "on_each_pair's_order": {"agree": 2, "disagree": 0, "too_close_to_tell": 1}, "mean_difference": -0.0667, "mean_absolute_difference_as_percent_of_the_mean_size": 4.3, "mean_absolute_difference_in_changes_between_members_as_percent_of_their_mean_size": 14.5}, "rev-vdW-DF2 against r²SCAN+rVV10": {"on_each_member's_sign": {"agree": 3, "disagree": 0}, "on_each_pair's_order": {"agree": 2, "disagree": 0, "too_close_to_tell": 1}, "mean_difference": -0.0833, "mean_absolute_difference_as_percent_of_the_mean_size": 5.3, "mean_absolute_difference_in_changes_between_members_as_percent_of_their_mean_size": 10.9}, "ωB97M-V against r²SCAN+rVV10": {"on_each_member's_sign": {"agree": 3, "disagree": 0}, "on_each_pair's_order": {"agree": 2, "disagree": 0, "too_close_to_tell": 1}, "mean_difference": 0.0633, "mean_absolute_difference_as_percent_of_the_mean_size": 4.0, "mean_absolute_difference_in_changes_between_members_as_percent_of_their_mean_size": 12.7}, "CCSD(T) on a cluster against r²SCAN+rVV10": {"on_each_member's_sign": {"agree": 3, "disagree": 0}, "on_each_pair's_order": {"agree": 2, "disagree": 0, "too_close_to_tell": 1}, "mean_difference": 0.153, "mean_absolute_difference_as_percent_of_the_mean_size": 9.8, "mean_absolute_difference_in_changes_between_members_as_percent_of_their_mean_size": 10.9}, "RPBE against r²SCAN+rVV10": {"on_each_member's_sign": {"agree": 3, "disagree": 0}, "on_each_pair's_order": {"agree": 2, "disagree": 0, "too_close_to_tell": 1}, "mean_difference": 0.58, "mean_absolute_difference_as_percent_of_the_mean_size": 37.0, "mean_absolute_difference_in_changes_between_members_as_percent_of_their_mean_size": 58.2}}}, {"quantity": "the adsorption energy, in eV", "methods_and_checks": ["Plane-wave PAW DFT on slabs in the DFT code, with no zero-point terms. A learned potential proposed the structures, r²SCAN+rVV10 converged them, and any other method is a single point on those. This sort of step hasn't been checked against measurements. Where 17 of our saddles' energies from the gas were set against experiments, mostly for small molecules on silicon and metals, r²SCAN+rVV10 was off by 0.38 eV on average (70% of their mean size), and too low in 16. On the same structures the error was 0.30 eV (55%) in rev-vdW-DF2, 0.28 eV (51%) in RPBE. RPBE has no dispersion term, so can put a state that dispersion binds, as it does a large adsorbed molecule, far too high. The methods' agreement is therefore also counted without it. A value “on a cluster” is a hybrid's on the slab, corrected to the named method on a cluster that is cut from it, and so isn't independent of that hybrid's."], "members": [{"member": "GeH₄(g) + Cl* → H* + GeH₃Cl(g)", "r²SCAN+rVV10": -0.11, "CCSD(T) on a cluster": -0.14, "HSE06-D3(BJ)": -0.17, "rev-vdW-DF2": -0.11, "RPBE": 0.12, "ωB97M-V": -0.14}, {"member": "H₂(g) + Cl* → H* + HCl(g)", "r²SCAN+rVV10": -0.03, "CCSD(T) on a cluster": -0.04, "HSE06-D3(BJ)": -0.05, "rev-vdW-DF2": -0.04, "RPBE": 0.01, "ωB97M-V": -0.04}, {"member": "SiH₄(g) + Cl* → H* + SiH₃Cl(g)", "r²SCAN+rVV10": -0.13, "CCSD(T) on a cluster": -0.15, "HSE06-D3(BJ)": -0.18, "rev-vdW-DF2": -0.13, "RPBE": 0.08, "ωB97M-V": -0.15}], "agreement": {"margin": 0.03, "all methods but CCSD(T) on a cluster and RPBE": {"on_each_member's_sign": {"agree": 2, "disagree": 0, "too_close_to_tell": 1}, "on_each_pair's_order": {"agree": 2, "disagree": 0, "too_close_to_tell": 1}}, "all methods": {"on_each_member's_sign": {"agree": 0, "disagree": 2, "too_close_to_tell": 1}, "on_each_pair's_order": {"agree": 0, "disagree": 2, "too_close_to_tell": 1}}, "HSE06-D3(BJ) against r²SCAN+rVV10": {"on_each_member's_sign": {"agree": 2, "disagree": 0, "too_close_to_tell": 1}, "on_each_pair's_order": {"agree": 2, "disagree": 0, "too_close_to_tell": 1}, "mean_difference": -0.0433, "mean_absolute_difference_as_percent_of_the_mean_size": 48.1, "mean_absolute_difference_in_changes_between_members_as_percent_of_their_mean_size": 40.0}, "rev-vdW-DF2 against r²SCAN+rVV10": {"on_each_member's_sign": {"agree": 2, "disagree": 0, "too_close_to_tell": 1}, "on_each_pair's_order": {"agree": 2, "disagree": 0, "too_close_to_tell": 1}, "mean_difference": -0.00333, "mean_absolute_difference_as_percent_of_the_mean_size": 3.7, "mean_absolute_difference_in_changes_between_members_as_percent_of_their_mean_size": 10.0}, "ωB97M-V against r²SCAN+rVV10": {"on_each_member's_sign": {"agree": 2, "disagree": 0, "too_close_to_tell": 1}, "on_each_pair's_order": {"agree": 2, "disagree": 0, "too_close_to_tell": 1}, "mean_difference": -0.02, "mean_absolute_difference_as_percent_of_the_mean_size": 22.2, "mean_absolute_difference_in_changes_between_members_as_percent_of_their_mean_size": 20.0}, "CCSD(T) on a cluster against r²SCAN+rVV10": {"on_each_member's_sign": {"agree": 2, "disagree": 0, "too_close_to_tell": 1}, "on_each_pair's_order": {"agree": 2, "disagree": 0, "too_close_to_tell": 1}, "mean_difference": -0.02, "mean_absolute_difference_as_percent_of_the_mean_size": 22.2, "mean_absolute_difference_in_changes_between_members_as_percent_of_their_mean_size": 20.0}, "RPBE against r²SCAN+rVV10": {"on_each_member's_sign": {"agree": 0, "disagree": 2, "too_close_to_tell": 1}, "on_each_pair's_order": {"agree": 0, "disagree": 2, "too_close_to_tell": 1}, "mean_difference": 0.16, "mean_absolute_difference_as_percent_of_the_mean_size": 177.8, "mean_absolute_difference_in_changes_between_members_as_percent_of_their_mean_size": 190.0}}}, {"quantity": "the reaction energy, in eV", "methods_and_checks": ["Plane-wave PAW DFT on slabs in the DFT code, with no zero-point terms. A learned potential proposed the structures, r²SCAN+rVV10 converged them, and any other method is a single point on those. This sort of step hasn't been checked against measurements. Where 17 of our saddles' energies from the gas were set against experiments, mostly for small molecules on silicon and metals, r²SCAN+rVV10 was off by 0.38 eV on average (70% of their mean size), and too low in 16. On the same structures the error was 0.30 eV (55%) in rev-vdW-DF2, 0.28 eV (51%) in RPBE. RPBE has no dispersion term, so can put a state that dispersion binds, as it does a large adsorbed molecule, far too high. The methods' agreement is therefore also counted without it. A value “on a cluster” is a hybrid's on the slab, corrected to the named method on a cluster that is cut from it, and so isn't independent of that hybrid's."], "members": [{"member": "GeH₄(g) + Cl* → H* + GeH₃Cl(g)", "r²SCAN+rVV10": 0.25, "CCSD(T) on a cluster": 0.24, "HSE06-D3(BJ)": 0.27, "rev-vdW-DF2": 0.24, "RPBE": 0.03, "ωB97M-V": 0.23}, {"member": "H₂(g) + Cl* → H* + HCl(g)", "r²SCAN+rVV10": 0.77, "CCSD(T) on a cluster": 0.69, "HSE06-D3(BJ)": 0.74, "rev-vdW-DF2": 0.76, "RPBE": 0.49, "ωB97M-V": 0.72}, {"member": "SiH₄(g) + Cl* → H* + SiH₃Cl(g)", "r²SCAN+rVV10": -0.02, "CCSD(T) on a cluster": -0.04, "HSE06-D3(BJ)": 0.03, "rev-vdW-DF2": 0.01, "RPBE": -0.19, "ωB97M-V": -0.02}], "agreement": {"margin": 0.03, "all methods but CCSD(T) on a cluster and RPBE": {"on_each_member's_sign": {"agree": 2, "disagree": 0, "too_close_to_tell": 1}, "on_each_pair's_order": {"agree": 3, "disagree": 0}}, "all methods": {"on_each_member's_sign": {"agree": 1, "disagree": 0, "too_close_to_tell": 2}, "on_each_pair's_order": {"agree": 3, "disagree": 0}}, "HSE06-D3(BJ) against r²SCAN+rVV10": {"on_each_member's_sign": {"agree": 2, "disagree": 0, "too_close_to_tell": 1}, "on_each_pair's_order": {"agree": 3, "disagree": 0}, "mean_difference": 0.0133, "mean_absolute_difference_as_percent_of_the_mean_size": 9.6, "mean_absolute_difference_in_changes_between_members_as_percent_of_their_mean_size": 10.1}, "rev-vdW-DF2 against r²SCAN+rVV10": {"on_each_member's_sign": {"agree": 2, "disagree": 0, "too_close_to_tell": 1}, "on_each_pair's_order": {"agree": 3, "disagree": 0}, "mean_difference": 0.00333, "mean_absolute_difference_as_percent_of_the_mean_size": 4.8, "mean_absolute_difference_in_changes_between_members_as_percent_of_their_mean_size": 5.1}, "ωB97M-V against r²SCAN+rVV10": {"on_each_member's_sign": {"agree": 2, "disagree": 0, "too_close_to_tell": 1}, "on_each_pair's_order": {"agree": 3, "disagree": 0}, "mean_difference": -0.0233, "mean_absolute_difference_as_percent_of_the_mean_size": 6.7, "mean_absolute_difference_in_changes_between_members_as_percent_of_their_mean_size": 6.3}, "CCSD(T) on a cluster against r²SCAN+rVV10": {"on_each_member's_sign": {"agree": 2, "disagree": 0, "too_close_to_tell": 1}, "on_each_pair's_order": {"agree": 3, "disagree": 0}, "mean_difference": -0.0367, "mean_absolute_difference_as_percent_of_the_mean_size": 10.6, "mean_absolute_difference_in_changes_between_members_as_percent_of_their_mean_size": 8.9}, "RPBE against r²SCAN+rVV10": {"on_each_member's_sign": {"agree": 1, "disagree": 0, "too_close_to_tell": 2}, "on_each_pair's_order": {"agree": 3, "disagree": 0}, "mean_difference": -0.223, "mean_absolute_difference_as_percent_of_the_mean_size": 64.4, "mean_absolute_difference_in_changes_between_members_as_percent_of_their_mean_size": 13.9}}}]}